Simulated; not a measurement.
{"material": "Fm-3m Cu(111) on P6₃/mmc Ti₃SiC₂(0001)", "family": "joints between two conductors", "design": {"substrate": "Ti3SiC2", "film": "Cu", "fit": 1}, "method": "One abrupt interface between two stoichiometric slabs in vacuum, at 0 K, with the film strained to the substrate. Indices are on the axes of each space group's standard setting. Each crystal was relaxed beforehand in r²SCAN+rVV10 in VASP. The learned potential PET-MAD ranked its faces and endings, and with D3 chose the arrangement, and but for magnetic metals and some other magnets set the film's thinning and inner displacements and each slab's far face, which DFT holds as they are. r²SCAN+rVV10 in our DFT code (PAW, 480 eV, dipole correction) relaxed up to 6 Å on each side of the interface, and the same atoms of each slab alone, for up to three pairs of endings. The values are those of the pair with the highest work of separation less the cost of its two cuts, which is the potential's less what the bare slabs gain in DFT.", "check_against_measurements": {"summary": "The works were compared with published values for 30 pairs. The 6 pairs of solid elements, whose values rest on estimated surface energies, were 0.27 J/m² off (root mean square), but the 24 of a metal on a carbide, nitride or boride, mostly measured as liquid drops and then raised by 28% (the median by which the solid metals' calculated surface energies exceed their liquids' measured surface tensions), were 1.3 J/m² too high on average, and their differences hardly beat predicting none (1.15 against 1.26 J/m²). The work functions of 41 faces, nearly all of elements, were 0.31 eV off, and 0.11 eV too low on average. Works between other compounds, and the distance, are unchecked. About a fifth of the library was added after this comparison: most of its magnets, ordered alloys and semimetals, every crystal of over 24 atoms, and those with Pr, Nd or a noble gas.", "properties": {"work of separation": {"bar": "missed, with an error in a change of 1.18 J/m², against a bar of 0.45 and 1.44 for predicting no change", "least_change_taken_as_resolved": "1.45 J/m²"}, "contact potential": {"bar": "missed, with an error in a change of 0.41 eV, against a bar of 0.30 and 0.82 for predicting no change", "least_change_taken_as_resolved": "0.45 eV"}}}, "warnings": ["Nothing tests how far the two crystals would react in time, or whether this interface could be grown. Other faces, endings or oxygen contents can give very different values."], "substrate": {"formula": "Ti3SiC2", "space_group": "P6_3/mmc", "lattice_lengths_A": [3.066, 3.066, 17.651], "face": "(0001)", "cells_in_the_ending": 1, "outer_planes_before_relaxing": "Ti, C at 1.1 Å, Ti at 2.4 Å", "on_the_relaxed_bare_face": "each element's outermost atom lies at a depth of 0.0 Å for Ti, 1.0 Å for C and 6.7 Å for Si", "bare_work_function_eV": 4.83}, "film": {"formula": "Cu", "space_group": "Fm-3m", "lattice_lengths_A": [3.569, 3.569, 3.569], "face": "(111)", "cells_in_the_ending": 1, "outer_planes_before_relaxing": "Cu, Cu at 2.1 Å", "note": "The lattice lengths are the unstrained crystal's, and the bare levels the strained film's.", "bare_work_function_eV": 4.88}, "fit": "13 cells of Cu(111) on 9 of Ti₃SiC₂(0001), with [4-1-3] along [11-20], in 73.3 Å² and 186 atoms; the film is strained by +1.1% and +1.1% in the plane and −0.6% along its normal", "values": {"work_of_separation_J_per_m2": 4.13, "shortest_distance_across_A": 2.44, "contact_potential_eV": 0.06}, "standard_errors": {}, "definitions": {"work_of_separation_J_per_m2": "The energy to part the interface into two relaxed slabs, with the film still strained.", "shortest_distance_across_A": "The shortest distance between an atom of the substrate and one of the film.", "contact_potential_eV": "The film's work function less the substrate's, on the bare faces that join."}, "search": ["the learned potential PET-MAD, with D3's dispersion, relaxed 32 placings of 2 pairs of endings, and has a work of separation of 4.61 J/m² for this one", "Ti₃SiC₂ ends, before relaxing and in one cell of its face, in Ti, C at 1.1 Å, Ti at 2.4 Å"], "other_endings": ["in the same DFT with Ti₃SiC₂ ending in Si, Ti at 2.0 Å, which ranks 0.46 J/m² behind: contact potential −0.14 eV and work of separation 3.38 J/m², with a bare work function of 5.02 eV for Ti₃SiC₂ and Cu–Si nearest across (its joined cell's furthest atom, of Si, moved 0.75 Å; less sure, for a rearranged bare slab)"], "bonding": "shortest distance across 2.44 Å (Cu–Ti, the film's atom first); contacts within 1.17 times their covalent radii and 0.7 Å of both atoms' shortest: Cu–Ti 42.3 per nm² at 2.44–3.13 Å", "structure": {"cell_A": [[9.198, 0.0, 0.0], [-4.599, 7.966, 0.0], [0.0, 0.0, 43.2]], "symbols": "Si Ti C Ti C Ti Si Ti C Ti C Ti Si Ti C Ti C Ti Si Ti C Ti C Ti Si Ti C Ti C Ti Si Ti C Ti C Ti Si Ti C Ti C Ti Si Ti C Ti C Ti Si Ti C Ti C Ti Si Ti C Ti C Ti Si Ti C Ti C Ti Si Ti C Ti C Ti Si Ti C Ti C Ti Si Ti C Ti C Ti Si Ti C Ti C Ti Si Ti C Ti C Ti Si Ti C Ti C Ti Si Ti C Ti C Ti Cu Cu Cu Cu Cu Cu Cu Cu Cu Cu Cu Cu Cu Cu Cu Cu Cu Cu Cu Cu Cu Cu Cu Cu Cu Cu Cu Cu Cu Cu Cu Cu Cu Cu Cu Cu Cu Cu Cu Cu Cu Cu Cu Cu Cu Cu Cu Cu Cu Cu Cu Cu Cu Cu Cu Cu Cu Cu Cu Cu Cu Cu Cu Cu Cu Cu Cu Cu Cu Cu Cu Cu Cu Cu Cu Cu Cu Cu", "substrate_atoms": 108, "positions_from_the_learned_potential_A": [[0.0, 0.01, 7.55], [0.0, 1.77, 9.69], [1.53, 0.88, 10.81], [0.0, 0.0, 12.09], [0.0, 1.77, 13.37], [1.53, 0.89, 14.48], [0.0, 0.0, 16.51], [1.53, 0.89, 18.53], [-0.0, 1.77, 19.63], [4.59, 7.96, 20.91], [1.51, 0.88, 22.2], [-0.03, 1.76, 23.28], [-1.53, 2.66, 7.55], [-1.53, 4.43, 9.69], [0.0, 3.54, 10.81], [-1.53, 2.66, 12.09], [-1.53, 4.43, 13.37], [0.0, 3.54, 14.48], [-1.53, 2.66, 16.51], [0.0, 3.54, 18.53], [-1.53, 4.42, 19.62], [-1.53, 2.66, 20.91], [-0.01, 3.55, 22.22], [-1.55, 4.45, 23.27], [-3.06, 5.32, 7.55], [-3.07, 7.08, 9.69], [-1.53, 6.2, 10.81], [-3.07, 5.31, 12.09], [-3.07, 7.08, 13.37], [-1.53, 6.2, 14.48], [-3.07, 5.31, 16.51], [-1.53, 6.2, 18.53], [-3.07, 7.08, 19.62], [-3.06, 5.31, 20.91], [-1.53, 6.21, 22.2], [-3.07, 7.08, 23.27], [3.07, 0.01, 7.55], [3.07, 1.77, 9.69], [4.6, 0.88, 10.81], [3.07, 0.0, 12.09], [3.07, 1.77, 13.37], [4.6, 0.89, 14.48], [3.07, 0.0, 16.51], [4.6, 0.89, 18.53], [3.06, 1.77, 19.63], [3.06, 0.01, 20.91], [4.59, 0.89, 22.19], [3.05, 1.74, 23.27], [1.54, 2.66, 7.55], [1.53, 4.43, 9.69], [3.07, 3.54, 10.81], [1.53, 2.66, 12.09], [1.53, 4.43, 13.37], [3.07, 3.54, 14.48], [1.53, 2.66, 16.51], [3.07, 3.54, 18.53], [1.53, 4.42, 19.63], [1.53, 2.66, 20.92], [3.06, 3.53, 22.23], [1.53, 4.43, 23.27], [0.0, 5.32, 7.55], [0.0, 7.08, 9.69], [1.53, 6.2, 10.81], [0.0, 5.31, 12.09], [0.0, 7.08, 13.37], [1.53, 6.2, 14.48], [0.0, 5.31, 16.51], [1.53, 6.2, 18.53], [0.0, 7.08, 19.63], [0.0, 5.32, 20.92], [1.54, 6.2, 22.22], [0.0, 7.11, 23.27], [6.14, 0.01, 7.55], [6.13, 1.77, 9.69], [7.67, 0.88, 10.81], [6.13, 0.0, 12.09], [6.13, 1.77, 13.37], [7.67, 0.89, 14.48], [6.13, 0.0, 16.51], [7.67, 0.89, 18.53], [6.13, 1.77, 19.62], [1.53, 7.97, 20.91], [7.66, 0.88, 22.19], [6.13, 1.77, 23.27], [4.6, 2.66, 7.55], [4.6, 4.43, 9.69], [6.13, 3.54, 10.81], [4.6, 2.66, 12.09], [4.6, 4.43, 13.37], [6.13, 3.54, 14.48], [4.6, 2.66, 16.51], [6.13, 3.54, 18.53], [4.6, 4.42, 19.63], [4.6, 2.66, 20.91], [6.14, 3.54, 22.19], [4.62, 4.4, 23.28], [3.07, 5.32, 7.55], [3.07, 7.08, 9.69], [4.6, 6.2, 10.81], [3.07, 5.31, 12.09], [3.07, 7.08, 13.37], [4.6, 6.2, 14.48], [3.07, 5.31, 16.51], [4.6, 6.2, 18.53], [3.07, 7.08, 19.63], [3.07, 5.3, 20.92], [4.61, 6.18, 22.2], [3.1, 7.09, 23.27], [2.25, 1.54, 35.65], [3.67, 1.13, 33.64], [3.31, 2.56, 31.62], [2.26, 1.53, 29.61], [3.66, 1.16, 27.54], [3.45, 2.75, 25.55], [-0.22, 0.92, 35.65], [1.19, 0.51, 33.64], [0.83, 1.95, 31.62], [-0.22, 0.91, 29.59], [1.21, 0.49, 27.55], [1.1, 1.95, 25.53], [-3.05, 7.05, 35.65], [-1.64, 6.64, 33.64], [2.6, 0.11, 31.62], [-3.05, 7.05, 29.59], [-1.67, 6.64, 27.55], [2.69, 0.05, 25.46], [6.5, 0.31, 35.65], [3.31, 7.87, 33.64], [7.55, 1.34, 31.62], [6.49, 0.32, 29.58], [3.3, 7.85, 27.54], [7.55, 1.28, 25.49], [3.67, 6.44, 35.65], [5.08, 6.03, 33.64], [4.72, 7.46, 31.62], [3.68, 6.45, 29.61], [5.09, 6.06, 27.55], [4.72, 7.56, 25.46], [5.44, 4.6, 35.65], [-2.35, 4.19, 33.64], [-2.71, 5.63, 31.62], [5.45, 4.61, 29.59], [-2.32, 4.19, 27.54], [-2.8, 5.59, 25.46], [-0.58, 7.66, 35.65], [0.84, 7.25, 33.64], [5.08, 0.72, 31.62], [-0.59, 7.68, 29.59], [0.76, 7.26, 27.58], [5.03, 0.75, 25.49], [1.19, 5.82, 35.65], [2.61, 5.42, 33.64], [2.25, 6.85, 31.62], [1.18, 5.84, 29.62], [2.59, 5.46, 27.64], [2.02, 6.85, 25.55], [2.96, 3.99, 35.65], [4.37, 3.58, 33.64], [4.02, 5.01, 31.62], [2.97, 4.0, 29.62], [4.42, 3.65, 27.58], [3.88, 5.23, 25.54], [4.73, 2.15, 35.65], [6.14, 1.74, 33.64], [5.79, 3.18, 31.62], [4.73, 2.16, 29.58], [6.14, 1.74, 27.53], [5.84, 3.21, 25.49], [-1.29, 5.21, 35.65], [0.13, 4.8, 33.64], [-0.23, 6.24, 31.62], [-1.3, 5.22, 29.61], [0.1, 4.78, 27.64], [-0.35, 6.01, 25.53], [0.48, 3.37, 35.65], [1.9, 2.96, 33.64], [1.54, 4.4, 31.62], [0.48, 3.36, 29.62], [1.94, 2.95, 27.64], [1.54, 4.39, 25.73], [7.2, 2.76, 35.65], [-0.58, 2.35, 33.64], [-0.94, 3.79, 31.62], [7.21, 2.76, 29.58], [-0.54, 2.29, 27.58], [-0.83, 3.58, 25.54]], "relaxed_positions_A": [[0.0, 0.01, 7.55], [0.0, 1.77, 9.69], [1.53, 0.88, 10.81], [0.0, 0.0, 12.09], [0.0, 1.77, 13.37], [1.53, 0.89, 14.48], [0.0, 0.0, 16.51], [1.53, 0.89, 18.53], [0.0, 1.77, 19.63], [4.6, 7.96, 20.9], [1.52, 0.88, 22.19], [-0.01, 1.75, 23.27], [-1.53, 2.66, 7.55], [-1.53, 4.43, 9.69], [0.0, 3.54, 10.81], [-1.53, 2.66, 12.09], [-1.53, 4.43, 13.37], [0.0, 3.54, 14.48], [-1.53, 2.66, 16.51], [0.0, 3.54, 18.53], [-1.53, 4.42, 19.63], [-1.53, 2.66, 20.9], [-0.0, 3.54, 22.22], [-1.55, 4.45, 23.27], [-3.06, 5.32, 7.55], [-3.07, 7.08, 9.69], [-1.53, 6.2, 10.81], [-3.07, 5.31, 12.09], [-3.07, 7.08, 13.37], [-1.53, 6.2, 14.48], [-3.07, 5.31, 16.51], [-1.53, 6.2, 18.53], [-3.07, 7.08, 19.63], [-3.06, 5.31, 20.89], [-1.53, 6.2, 22.19], [-3.06, 7.08, 23.27], [3.07, 0.01, 7.55], [3.07, 1.77, 9.69], [4.6, 0.88, 10.81], [3.07, 0.0, 12.09], [3.07, 1.77, 13.37], [4.6, 0.89, 14.48], [3.07, 0.0, 16.51], [4.6, 0.89, 18.53], [3.07, 1.77, 19.63], [3.07, -0.0, 20.9], [4.6, 0.89, 22.19], [3.06, 1.74, 23.27], [1.54, 2.66, 7.55], [1.53, 4.43, 9.69], [3.07, 3.54, 10.81], [1.53, 2.66, 12.09], [1.53, 4.43, 13.37], [3.07, 3.54, 14.48], [1.53, 2.66, 16.51], [3.07, 3.54, 18.53], [1.53, 4.42, 19.63], [1.53, 2.66, 20.9], [3.07, 3.53, 22.22], [1.54, 4.43, 23.27], [0.0, 5.32, 7.55], [0.0, 7.08, 9.69], [1.53, 6.2, 10.81], [0.0, 5.31, 12.09], [0.0, 7.08, 13.37], [1.53, 6.2, 14.48], [0.0, 5.31, 16.51], [1.53, 6.2, 18.53], [0.0, 7.08, 19.63], [0.0, 5.31, 20.9], [1.54, 6.2, 22.22], [-0.0, 7.1, 23.27], [6.14, 0.01, 7.55], [6.13, 1.77, 9.69], [7.67, 0.88, 10.81], [6.13, 0.0, 12.09], [6.13, 1.77, 13.37], [7.67, 0.89, 14.48], [6.13, 0.0, 16.51], [7.67, 0.89, 18.53], [6.13, 1.77, 19.63], [1.54, 7.96, 20.9], [7.66, 0.88, 22.2], [6.14, 1.77, 23.26], [4.6, 2.66, 7.55], [4.6, 4.43, 9.69], [6.13, 3.54, 10.81], [4.6, 2.66, 12.09], [4.6, 4.43, 13.37], [6.13, 3.54, 14.48], [4.6, 2.66, 16.51], [6.13, 3.54, 18.53], [4.6, 4.42, 19.63], [4.6, 2.65, 20.9], [6.14, 3.54, 22.19], [4.63, 4.42, 23.27], [3.07, 5.32, 7.55], [3.07, 7.08, 9.69], [4.6, 6.2, 10.81], [3.07, 5.31, 12.09], [3.07, 7.08, 13.37], [4.6, 6.2, 14.48], [3.07, 5.31, 16.51], [4.6, 6.2, 18.53], [3.07, 7.08, 19.63], [3.07, 5.31, 20.9], [4.61, 6.19, 22.19], [3.1, 7.08, 23.27], [2.29, 1.55, 35.67], [3.7, 1.14, 33.66], [3.35, 2.57, 31.64], [2.27, 1.53, 29.61], [3.66, 1.16, 27.55], [3.44, 2.75, 25.55], [-0.19, 0.93, 35.67], [1.23, 0.52, 33.66], [0.87, 1.96, 31.64], [-0.21, 0.91, 29.6], [1.21, 0.5, 27.56], [1.09, 1.95, 25.54], [-3.02, 7.06, 35.67], [-1.6, 6.65, 33.66], [2.64, 0.12, 31.64], [-3.04, 7.06, 29.6], [-1.67, 6.64, 27.55], [2.7, 0.06, 25.46], [6.53, 0.32, 35.67], [3.35, 7.88, 33.66], [7.59, 1.35, 31.64], [6.51, 0.32, 29.59], [3.29, 7.85, 27.55], [7.54, 1.27, 25.48], [3.7, 6.45, 35.67], [5.12, 6.04, 33.66], [4.76, 7.48, 31.64], [3.69, 6.45, 29.61], [5.09, 6.07, 27.55], [4.73, 7.58, 25.46], [5.47, 4.61, 35.67], [-2.31, 4.2, 33.66], [-2.67, 5.64, 31.64], [5.47, 4.62, 29.6], [-2.32, 4.2, 27.55], [-2.81, 5.58, 25.45], [-0.54, 7.67, 35.67], [0.87, 7.26, 33.66], [5.11, 0.74, 31.64], [-0.58, 7.68, 29.6], [0.76, 7.27, 27.58], [5.04, 0.75, 25.48], [1.23, 5.84, 35.67], [2.64, 5.43, 33.66], [2.28, 6.86, 31.64], [1.19, 5.84, 29.63], [2.59, 5.46, 27.64], [2.02, 6.85, 25.55], [3.0, 4.0, 35.67], [4.41, 3.59, 33.66], [4.05, 5.02, 31.64], [2.99, 4.0, 29.63], [4.42, 3.66, 27.59], [3.88, 5.24, 25.55], [4.77, 2.16, 35.67], [6.18, 1.75, 33.66], [5.82, 3.19, 31.64], [4.75, 2.17, 29.59], [6.15, 1.76, 27.55], [5.84, 3.2, 25.48], [-1.25, 5.22, 35.67], [0.17, 4.81, 33.66], [-0.19, 6.25, 31.64], [-1.28, 5.23, 29.62], [0.11, 4.78, 27.64], [-0.36, 6.0, 25.53], [0.52, 3.38, 35.67], [1.94, 2.97, 33.66], [1.58, 4.41, 31.64], [0.5, 3.37, 29.63], [1.94, 2.96, 27.65], [1.54, 4.38, 25.71], [7.24, 2.77, 35.67], [-0.54, 2.36, 33.66], [-0.9, 3.8, 31.64], [7.23, 2.77, 29.59], [-0.54, 2.29, 27.58], [-0.84, 3.57, 25.54]], "largest_force_eV_per_A": 0.013}, "run_times": ["structure search with the learned potential PET-MAD and D3 (186 atoms): 265 s on 16 vCPUs (AMD EPYC).", "r²SCAN+rVV10 relaxation of a slab in our DFT code, 5 runs (78 to 186 atoms): 88 to 477 s each on 16 vCPUs (AMD EPYC).", "r²SCAN+rVV10 single point of a slab in our DFT code (186 atoms): 379 s on 60 vCPUs (Intel Xeon).", "r²SCAN+rVV10 single point of a slab in our DFT code, 4 runs (78 to 186 atoms): 60 to 588 s each on 16 vCPUs (AMD EPYC, Intel Xeon)."]}